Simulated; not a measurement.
{"material": "amorphous SiO₂/largely crystalline HfO₂ with an oxide layer of 50% Sc and 50% Y", "family": "dipole layers between amorphous silica and largely crystalline hafnia", "design": {"dopant": "Y", "codopant": "Sc", "share": 50}, "added_cations_1e14_per_cm2": {"Sc": 3.63, "Y": 3.63}, "method": "Learned potentials made this structure. NEP89 quenched the two films, and PET-MAD relaxed them, and then, with every mass set to 25 u, melted the middle of the stack at 5000 K, held it at 3200 K for 4.5 ps, cooled it to 1400 K in 9 ps and then to 100 K, and relaxed it. r²SCAN at 500 eV (PAW, Γ point, dipole correction) then relaxed it for up to 12 steps, towards 0.12 eV/Å. Atoms tagged 0 stayed where the potentials put them, and those tagged 2 moved as one body. The undoped stacks' and crystalline oxides' values were calculated beforehand in the DFT code, with the same PAW files. A threshold shift is the vacuum step of a blank, which is the same stack with a layer of HfO₂, less this stack's.", "check_against_measurements": "This method missed its check: for six elements, differences between mean shifts were 0.32 V off, where 0.25 was allowed and predicting no change gives 0.44. That supports a large change's direction, and not its size. The other quantities are unchecked. Measured with Sc alone, in other stacks: −0.05 V for a whole film of its oxide, with fixed charge taken out (Adachi et al., ECS Transactions 11(4), 157, 2007). Measured with Y alone, in other stacks: −0.14 V for 0.1 nm of its oxide, and −0.22 V for 0.7 nm (Zheng et al., IEEE Transactions on Electron Devices, 2022).", "limits": "There is no silicon channel, gate metal or fixed charge, and the layer was put at the interface by hand. The potentials have no explicit long-range electrostatics. PET-MAD's energies favour large dipoles more than r²SCAN's do, so it probably exaggerates differences between layers. The slab's free faces can set its gap. The melt's height is fixed by an assumed volume for each oxide, which the added thickness mostly repeats.", "note": "This is one small glass. Its step scatters from glass to glass by 0.6 to 1.2 V, depending on the layer, so only the mean of many is a prediction. A state's shares are as the DFT code divides it among the atoms, and another division would give other shares.", "zero_of_the_shifts": "The blank only adds HfO₂ to HfO₂, which should shift nothing, yet its vacuum step lies 0.26 ± 0.05 V from that of the stack with no layer, for an unknown cause. So the zero of these shifts is unsure by about that much, and those from the blank were mostly more negative than the measured ones.", "threshold_shift_of_all_cells_V": {"mean": -0.287, "standard_error": 0.081, "cells": 128, "mean_from_the_stack_with_no_layer": -0.023}, "r2SCAN": {"vacuum_step_hafnia_less_silica_eV": -0.425, "slab_gap_eV": 4.096, "highest_filled_state_shares": {"O": 0.95, "Si": 0.0, "Hf": 0.05, "Y": 0.0, "Sc": 0.0}, "lowest_empty_state_shares": {"O": 0.4, "Si": 0.01, "Hf": 0.55, "Y": 0.04, "Sc": 0.01}, "threshold_shift_V": -1.168, "largest_force_left_eV_per_angstrom": 0.588, "dopants": {"Sc": {"effective_coordination_number": 4.69, "oxygen_bond_angstrom": 2.04, "share_of_its_oxygens_on_Si": 0.5, "share_of_its_oxygens_on_Hf": 0.61}, "Y": {"effective_coordination_number": 4.93, "oxygen_bond_angstrom": 2.241, "share_of_its_oxygens_on_Si": 0.38, "share_of_its_oxygens_on_Hf": 0.71}}, "Si_O_Si_bridges": 42, "oxygens_on_one_Si": 12, "O_O_bonds": 0}, "structure_from_the_learned_potentials": {"cell_angstrom": [10.5, 10.5, 29.0], "elements": "O O O Si O Si O Si O O O Si Si O Si O Si O O Si O O O Si Si O O O Si Si O Si O Si O Si O Si O Si O O Si O Si O O O O Si O O O O O O O O O O Si O Si O Si O O O O O Si O O O O O Hf O Hf Hf Hf Hf O O O O Hf O O Hf O O Hf O O Hf O O Hf O O O Hf O O O O Hf O Hf Hf O O O Hf O Hf O Hf O Hf O O Hf O O O O O O O O O O Hf Hf O Hf O Hf O O Hf O O O Y Y O O Sc Y Sc O Sc O Y O O O O O O Sc", "tags": "00010110010111000001011011011100011010101001101101001010110000110101000111112111221121212222221222112111212122122211121211122221211211212212211211111111111111111111", "positions_angstrom": [[5.747, 2.725, 7.633], [1.735, 3.892, 5.664], [0.318, 4.396, 7.811], [6.338, 3.022, 9.103], [6.294, 5.914, 7.493], [6.202, 4.072, 11.721], [1.742, 4.01, 10.122], [0.259, 4.372, 6.184], [9.318, 0.576, 5.403], [9.333, 5.444, 16.536], [5.131, 6.697, 5.397], [9.359, 8.487, 11.2], [0.677, 4.887, 9.327], [0.263, 1.694, 12.51], [8.843, 1.992, 6.063], [10.344, 5.91, 5.78], [7.461, 5.685, 8.595], [9.013, 8.357, 6.043], [1.593, 8.544, 7.767], [6.188, 8.981, 11.304], [6.5, 4.325, 5.442], [5.404, 8.731, 9.914], [9.908, 9.67, 12.206], [5.953, 2.95, 6.044], [1.363, 7.979, 9.262], [5.641, 8.171, 12.571], [3.918, 0.04, 8.63], [9.794, 5.004, 10.219], [8.406, 4.231, 15.9], [4.088, 8.916, 9.014], [9.634, 3.344, 5.573], [9.035, 6.769, 6.245], [1.346, 0.962, 8.435], [1.758, 5.66, 14.328], [6.226, 2.576, 12.338], [6.416, 5.857, 5.864], [10.486, 8.463, 10.012], [2.049, 9.017, 6.284], [6.869, 1.716, 9.902], [10.226, 0.905, 8.466], [7.472, 6.381, 10.041], [4.352, 7.884, 7.736], [3.193, 3.701, 6.392], [1.316, 6.385, 9.216], [8.62, 5.731, 11.039], [0.735, 9.336, 5.427], [2.788, 8.455, 9.937], [7.725, 4.65, 11.858], [9.304, 1.963, 7.632], [6.814, 1.333, 11.497], [8.743, 6.346, 7.817], [9.842, 10.011, 7.739], [8.109, 3.454, 17.329], [4.4, 3.028, 5.479], [7.805, 8.924, 10.936], [3.531, 5.275, 6.873], [5.441, 3.847, 10.239], [5.142, 4.927, 12.523], [7.236, 1.981, 5.728], [2.794, 10.474, 6.392], [9.833, 9.723, 6.139], [7.792, 6.409, 5.289], [9.798, 0.766, 11.676], [8.263, 1.068, 12.161], [3.943, 6.858, 6.5], [9.847, 0.893, 10.057], [7.516, 4.09, 8.912], [9.158, 3.385, 14.782], [2.828, 7.73, 5.686], [3.059, 2.506, 7.515], [2.815, 0.906, 7.744], [5.902, 0.046, 11.724], [0.584, 0.082, 18.095], [0.573, 2.767, 17.917], [3.247, 5.948, 13.718], [5.487, 0.939, 15.036], [0.457, 5.66, 23.28], [6.917, 4.879, 15.503], [9.72, 4.287, 18.481], [0.473, 1.507, 19.552], [2.208, 8.325, 22.176], [7.456, 5.661, 23.28], [0.957, 5.322, 18.63], [1.128, 7.092, 14.635], [7.458, 6.913, 21.697], [6.192, 8.871, 15.419], [9.206, 8.324, 22.179], [5.813, 2.942, 20.049], [7.455, 4.189, 21.893], [5.703, 3.073, 22.182], [0.456, 9.439, 21.893], [9.205, 4.513, 23.708], [7.458, 0.408, 23.286], [7.454, 1.662, 21.705], [0.077, 7.886, 17.782], [0.456, 0.408, 23.287], [5.711, 9.761, 23.708], [2.206, 4.511, 23.71], [2.325, 3.345, 17.04], [2.108, 2.656, 20.109], [7.459, 9.442, 21.889], [5.728, 8.082, 20.066], [7.439, 7.082, 19.522], [9.049, 5.781, 19.584], [5.701, 1.705, 23.659], [10.162, 9.521, 15.805], [2.204, 6.953, 23.648], [0.477, 7.01, 19.538], [5.706, 6.956, 23.65], [3.955, 5.661, 23.278], [5.8, 0.004, 16.728], [3.953, 4.188, 21.89], [9.204, 9.76, 23.711], [9.208, 1.703, 23.659], [3.635, 1.615, 14.802], [9.214, 8.294, 19.97], [6.835, 7.017, 16.287], [2.204, 1.701, 23.661], [9.296, 9.561, 17.965], [5.704, 4.515, 23.704], [3.922, 1.883, 19.54], [3.004, 10.103, 14.878], [7.864, 10.49, 16.705], [2.204, 3.07, 22.185], [0.456, 6.912, 21.695], [3.956, 6.913, 21.695], [2.209, 9.759, 23.706], [6.511, 5.925, 18.091], [9.209, 6.954, 23.652], [8.878, 0.479, 19.357], [2.222, 8.065, 19.966], [0.456, 1.661, 21.703], [4.473, 9.256, 17.602], [1.487, 1.94, 15.333], [9.204, 3.073, 22.184], [3.984, 9.128, 19.493], [3.953, 1.662, 21.703], [5.709, 8.325, 22.176], [3.762, 3.656, 18.379], [3.958, 0.408, 23.286], [3.961, 9.441, 21.892], [9.402, 2.923, 19.98], [7.05, 1.312, 19.675], [0.456, 4.188, 21.893], [3.15, 1.424, 17.026], [5.456, 0.21, 19.898], [8.257, 9.686, 14.703], [4.309, 8.298, 14.281], [1.092, 4.74, 13.131], [4.253, 3.501, 15.75], [0.424, 2.983, 13.975], [5.794, 3.868, 17.614], [1.5, 0.115, 16.264], [3.228, 2.675, 13.195], [10.193, 7.294, 15.919], [7.696, 8.153, 17.8], [2.94, 4.287, 11.866], [4.98, 6.627, 15.564], [9.249, 6.993, 11.86], [1.705, 4.687, 15.635], [6.0, 1.674, 17.891], [2.8, 0.24, 19.566], [8.39, 7.555, 15.064], [4.904, 4.941, 14.545]]}, "structure_after_r2SCAN": {"cell_angstrom": [10.5, 10.5, 29.0], "elements": "O O O Si O Si O Si O O O Si Si O Si O Si O O Si O O O Si Si O O O Si Si O Si O Si O Si O Si O Si O O Si O Si O O O O Si O O O O O O O O O O Si O Si O Si O O O O O Si O O O O O Hf O Hf Hf Hf Hf O O O O Hf O O Hf O O Hf O O Hf O O Hf O O O Hf O O O O Hf O Hf Hf O O O Hf O Hf O Hf O Hf O O Hf O O O O O O O O O O Hf Hf O Hf O Hf O O Hf O O O Y Y O O Sc Y Sc O Sc O Y O O O O O O Sc", "tags": "00010110010111000001011011011100011010101001101101001010110000110101000111112111221121212222221222112111212122122211121211122221211211212212211211111111111111111111", "positions_angstrom": [[5.747, 2.725, 7.633], [1.735, 3.892, 5.664], [0.318, 4.396, 7.811], [6.343, 3.012, 9.083], [6.294, 5.914, 7.493], [6.193, 4.151, 11.584], [1.719, 4.032, 10.09], [0.259, 4.372, 6.184], [9.318, 0.576, 5.403], [9.624, 6.492, 15.901], [5.131, 6.697, 5.397], [9.361, 8.568, 11.222], [0.665, 4.91, 9.316], [0.128, 1.862, 12.517], [8.843, 1.992, 6.063], [10.344, 5.91, 5.78], [7.461, 5.685, 8.595], [9.013, 8.357, 6.043], [1.593, 8.544, 7.767], [6.232, 8.982, 11.374], [6.5, 4.325, 5.442], [5.386, 8.761, 9.994], [9.949, 9.833, 12.101], [5.953, 2.95, 6.044], [1.357, 7.997, 9.268], [5.807, 8.184, 12.679], [3.918, 0.04, 8.63], [9.782, 5.086, 10.182], [8.729, 5.275, 15.176], [4.105, 8.924, 9.03], [9.634, 3.344, 5.573], [9.035, 6.769, 6.245], [1.346, 0.962, 8.435], [1.969, 6.583, 13.812], [6.108, 2.669, 12.255], [6.416, 5.857, 5.864], [10.488, 8.476, 10.017], [2.049, 9.017, 6.284], [6.804, 1.681, 9.894], [10.226, 0.905, 8.466], [7.452, 6.416, 10.02], [4.352, 7.884, 7.736], [3.193, 3.701, 6.392], [1.353, 6.4, 9.214], [8.616, 5.786, 11.03], [0.735, 9.336, 5.427], [2.791, 8.46, 9.922], [7.752, 4.604, 11.74], [9.304, 1.963, 7.632], [6.72, 1.382, 11.499], [8.743, 6.346, 7.817], [9.842, 10.011, 7.739], [8.323, 4.5, 16.606], [4.4, 3.028, 5.479], [7.82, 9.024, 10.902], [3.531, 5.275, 6.873], [5.407, 3.856, 10.121], [5.24, 5.277, 12.118], [7.236, 1.981, 5.728], [2.794, 10.474, 6.392], [9.833, 9.723, 6.139], [7.792, 6.409, 5.289], [9.782, 0.904, 11.609], [8.209, 1.166, 12.134], [3.943, 6.858, 6.5], [9.8, 1.011, 10.012], [7.516, 4.09, 8.912], [9.532, 4.361, 14.164], [2.828, 7.73, 5.686], [3.059, 2.506, 7.515], [2.815, 0.906, 7.744], [5.866, 0.059, 11.841], [0.972, 1.066, 17.767], [0.613, 3.81, 17.333], [3.411, 6.762, 13.094], [5.452, 1.603, 14.756], [0.778, 6.707, 22.623], [7.314, 6.048, 14.742], [9.821, 5.336, 17.8], [0.657, 2.613, 18.961], [2.529, 9.372, 21.518], [7.777, 6.708, 22.623], [1.268, 6.21, 17.988], [1.316, 8.034, 13.981], [7.778, 7.96, 21.039], [6.737, 9.988, 15.123], [9.527, 9.371, 21.521], [6.122, 3.934, 19.448], [7.775, 5.236, 21.235], [6.024, 4.12, 21.525], [0.776, 10.486, 21.235], [9.526, 5.56, 23.05], [7.778, 1.456, 22.629], [7.775, 2.71, 21.047], [0.52, 8.891, 17.237], [0.777, 1.455, 22.629], [6.032, 10.808, 23.05], [2.527, 5.558, 23.053], [2.392, 4.78, 16.908], [2.417, 3.723, 19.313], [7.78, 10.489, 21.232], [6.075, 9.099, 19.392], [7.782, 8.098, 18.907], [9.453, 6.839, 19.009], [6.022, 2.752, 23.002], [10.434, 10.593, 15.485], [2.525, 8.0, 22.991], [0.836, 7.96, 18.928], [6.027, 8.003, 22.993], [4.276, 6.708, 22.621], [6.181, 1.043, 16.548], [4.274, 5.235, 21.233], [9.525, 10.807, 23.053], [9.528, 2.75, 23.002], [3.802, 2.808, 14.595], [9.59, 9.307, 19.369], [7.276, 8.046, 15.69], [2.524, 2.748, 23.004], [9.683, 10.559, 17.622], [6.024, 5.562, 23.047], [4.314, 3.025, 18.735], [3.039, 11.23, 14.604], [8.216, 11.718, 16.575], [2.525, 4.118, 21.528], [0.777, 7.959, 21.038], [4.277, 7.96, 21.038], [2.529, 10.806, 23.048], [7.01, 6.916, 17.483], [9.529, 8.001, 22.995], [9.311, 1.5, 19.015], [2.556, 9.066, 19.311], [0.777, 2.708, 21.046], [4.664, 10.14, 16.843], [1.635, 3.002, 14.986], [9.525, 4.12, 21.527], [4.31, 10.059, 18.804], [4.274, 2.709, 21.046], [6.03, 9.372, 21.519], [4.13, 5.024, 17.813], [4.279, 1.455, 22.628], [4.282, 10.488, 21.235], [9.444, 3.994, 19.318], [7.538, 2.562, 18.896], [0.777, 5.235, 21.236], [3.361, 2.822, 16.712], [6.114, 1.15, 18.784], [8.62, 10.859, 14.42], [4.684, 9.801, 14.422], [1.247, 5.564, 12.735], [4.769, 4.66, 14.929], [0.801, 3.612, 13.327], [5.993, 5.083, 16.725], [1.634, 1.225, 15.849], [2.942, 3.409, 12.826], [10.52, 8.36, 15.358], [8.179, 9.143, 17.198], [3.075, 4.996, 11.492], [5.299, 7.779, 15.295], [9.196, 7.065, 11.852], [2.113, 5.877, 15.285], [6.119, 2.976, 17.206], [3.438, 1.251, 18.901], [8.775, 8.684, 14.456], [5.222, 6.366, 13.841]]}, "run_times": ["melt and quench of 2 cells with the learned potential PET-MAD, 64 runs (164 atoms): 2,066 to 5,312 s each on 4 vCPUs (AMD EPYC, Intel Xeon).", "r²SCAN relaxation, 128 runs (164 atoms): 88 to 698 s each on 16 vCPUs (AMD EPYC, Intel Xeon).", "HSE06 single point, 4 runs (164 atoms): 453 to 908 s each on 16 vCPUs (AMD EPYC, Intel Xeon)."]}